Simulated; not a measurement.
{"formula": "CdSiSb2", "space_group": "I-42d", "property": "Seebeck coefficient against doping and temperature", "of": {"carriers": "electrons"}, "method": {"name": "Boltzmann equation at a constant relaxation time, on HSE06's bands with spin–orbit coupling, as our own script fitted them to its levels and r²SCAN's", "program": "The DFT code and BoltzTraP2 26.3.1", "known_error": "In our tests on 16 doped crystals with gaps under 1 eV in r²SCAN, it missed 66 measured coefficients by 20 μV/K in the median, and nine in ten by under 70."}, "notes": ["BoltzTraP2 interpolated the bands from 200 k-points that symmetry leaves distinct, and misses further points near the edges by about 2 meV.", "Each mass is that of one parabolic band with as many electrons and the same conductivity or Seebeck coefficient.", "The values without an axis are for grains of all orientations side by side.", "While one sign of carrier conducts, the coefficient depends on how the relaxation time changes with energy, and not on its length. The second set of values has scattering in proportion to the density of states, which in doped crystals missed measurements by more, nearly always falling short, and sometimes had the wrong sign.", "Doping only moves the Fermi level in the static crystal's bands, which is crude at 10²¹ per cm³. Phonon drag and polarons are left out, and whether the crystal can be so doped or so heated isn't calculated.", "The remaining notes are on the crystal's structure and ground state.", "Without spin–orbit coupling, a narrow gap in r²SCAN+rVV10 of a compound of Sb, Te, Hg or Tl can be too wide as well as too narrow.", "With spin–orbit coupling a gap in r²SCAN+rVV10 is usually too narrow, so it needn't be nearer the real one than the gap without."], "caution": "Some of these results are doubtful; see the notes after them.", "values": {"net_doping_per_cm3": [1e+18, 1e+19, 1e+20, 1e+21], "seebeck_coefficient_microvolt_per_K": {"300 K": [-172, -131, -97, null], "600 K": [-405, -268, -167, -71], "900 K": [-552, -376, -224, -98]}, "seebeck_coefficient_with_scattering_by_density_of_states_microvolt_per_K": {"300 K": [-100, 37, -19, null], "600 K": [-222, -54, 16, 11], "900 K": [-328, -143, -10, 6]}, "seebeck_coefficient_by_axis_microvolt_per_K": {"a": {"300 K": [-172, -135, -98, null], "600 K": [-411, -274, -169, -70], "900 K": [-557, -381, -226, -98]}, "c": {"300 K": [-170, -124, -94, null], "600 K": [-394, -258, -162, -71], "900 K": [-543, -368, -220, -97]}}, "conductivity_over_relaxation_time_1e18_per_ohm_m_s": {"300 K": [0.37, 2.1, 14, null], "600 K": [0.21, 1.7, 13, 88], "900 K": [0.14, 1.3, 11, 79]}, "conductivity_over_relaxation_time_by_axis_1e18_per_ohm_m_s": {"a": {"300 K": [0.35, 2.0, 14, null], "600 K": [0.2, 1.7, 13, 89], "900 K": [0.14, 1.3, 12, 81]}, "c": {"300 K": [0.41, 2.3, 14, null], "600 K": [0.22, 1.8, 13, 86], "900 K": [0.15, 1.4, 11, 77]}}, "undoped_seebeck_coefficient_microvolt_per_K": {"600 K": -338, "900 K": -216}, "undoped_seebeck_coefficient_with_scattering_by_density_of_states_microvolt_per_K": {"600 K": -654, "900 K": -399}, "undoped_seebeck_coefficient_by_axis_microvolt_per_K": {"a": {"600 K": -371, "900 K": -232}, "c": {"600 K": -283, "900 K": -187}}, "undoped_conductivity_over_relaxation_time_1e18_per_ohm_m_s": {"600 K": 0.00057, "900 K": 0.021}, "undoped_conductivity_over_relaxation_time_by_axis_1e18_per_ohm_m_s": {"a": {"600 K": 0.00054, "900 K": 0.02}, "c": {"600 K": 0.00064, "900 K": 0.022}}, "undoped_carriers_of_each_sign_per_cm3": {"600 K": 1800000000000000.0, "900 K": 9.4e+16}, "fermi_level_above_the_conduction_band_bottom_eV": {"300 K": [0.04, 0.15, 0.26, null], "600 K": [-0.05, 0.08, 0.23, 0.49], "900 K": [-0.2, -0.02, 0.18, 0.46]}, "conductivity_mass_in_electron_masses": {"300 K": [0.077, 0.13, 0.21, null], "600 K": [0.14, 0.16, 0.22, 0.32], "900 K": [0.2, 0.21, 0.25, 0.36]}, "seebeck_mass_in_electron_masses": {"300 K": [0.075, 0.23, 0.75, null], "600 K": [0.25, 0.39, 0.77, 1.2], "900 K": [0.56, 0.62, 0.85, 1.2]}, "highest_power_factor_over_relaxation_time_1e10_W_per_m_K2_s": {"300 K": 14, "600 K": 45, "900 K": 81}, "doping_at_that_power_factor_per_cm3": {"300 K": 9e+20, "600 K": 7e+20, "900 K": 6e+20}, "seebeck_coefficient_at_that_power_factor_microvolt_per_K": {"300 K": -39, "600 K": -81, "900 K": -125}, "with_a_coefficient_of_at_least_100_microvolt_per_K": {"highest_power_factor_over_relaxation_time_1e10_W_per_m_K2_s": {"300 K": 13, "600 K": 44}, "doping_at_that_power_factor_per_cm3": {"300 K": 9e+19, "600 K": 4e+20}, "seebeck_coefficient_at_that_power_factor_microvolt_per_K": {"300 K": -101, "600 K": -100}}, "gap_of_these_bands_eV": 0.84}, "structure": {"cell": {"a": 6.318, "c": 11.984}, "sites": [["Cd", "4a", 0, 0, 0], ["Si", "4b", 0, 0, 0.5], ["Sb", "8d", 0.2788, 0.25, 0.125]], "relaxed_in": "r²SCAN+rVV10", "starting_structure": "a calculated one from the Alexandria database"}, "ground_state": {"method": "r²SCAN+rVV10", "program": "dft", "energy_above_hull_meV_per_atom": 79, "magnetic_order": "none"}, "notes_on_the_results": {"notes": ["The bands are r²SCAN's, corrected by a fit to HSE06's own levels at 38 k-points. Near the edges the fit misses a point that is left out of it by about 5 meV, on average.", "The bands have a gap of 0.84 eV, against a gap of 0.51 eV in r²SCAN with spin–orbit coupling. HSE06 was made self-consistent on a thin k-mesh, which can widen a narrow gap by about 0.05 eV.", "Within 0.3 eV of their bottom, the conduction bands have minima at Γ (one valley), at the zone-boundary point k = (0.5, 0.5, 0) (2 valleys, 0.17 eV higher) and at the zone-boundary point k = (0.5, 0.5, 0) (2 valleys, 0.21 eV higher). Here k is in the reciprocal axes of the conventional cell. Valleys with a barrier of under 15 meV between them count as one.", "The undoped values hang on the gap, and the coefficient above all on the assumption that electrons and holes have the same relaxation time. At 600 and 900 K they hold only for a perfect crystal, since a real one's defects can outnumber so few carriers. At 300 K the gap is too wide for the sums to give them.", "A null Seebeck coefficient at one doping is where the Fermi level would lie over 0.5 eV beyond the gap, which wasn't calculated.", "The highest power factor is sought among the dopings of 10¹⁷ to 10²¹ per cm³ that give the coefficient the carriers' own sign, and leave the Fermi level within 0.5 eV of the gap. At 300 K it is still rising at one of those limits. At 300 and 600 K its coefficient is under 100 μV/K in size, so the carriers' own conduction of heat would leave a poor thermoelectric."]}, "run_times": {"this_property": ["r²SCAN single point, 2 runs (8 atoms): 6 s (36 k-points) and 9 s (200 k-points) on 4 vCPUs (AMD EPYC).", "r²SCAN single point with band energies, 2 runs (8 atoms, 5×5×5 k-mesh): 9 s (bands at 3 k-points) and 19 s (bands at 61 k-points) on 4 vCPUs (AMD EPYC).", "r²SCAN+SOC single point with band energies, 5 runs (8 atoms, 75 k-points): from 11 s (bands at 19 k-points) to 34 s (bands at 96 k-points) on 16 vCPUs (AMD EPYC), summing to 99 s.", "r²SCAN+SOC single point with band energies, 2 runs (8 atoms, 75 k-points): 19 s (bands at 5 k-points) and 26 s (bands at 7 k-points) on 4 vCPUs (AMD EPYC).", "Gaussian-process model of a hybrid's correction to the bands, 3 runs: 1 s each on 4 vCPUs (Intel Xeon), summing to 3 s.", "HSE06+SOC single point with band energies, 2 runs (8 atoms, 16 k-points, light settings): 2.0 min (bands at 18 k-points) and 2.0 min (bands at 15 k-points) on 16 vCPUs (AMD EPYC).", "BoltzTraP2, band interpolation and Boltzmann transport (8 atoms, 16 bands, 200 irreducible k-points): 9 s on 4 vCPUs (Intel Xeon).", "BoltzTraP2, band interpolation and search for valleys (8 atoms, 16 bands, 200 irreducible k-points): 8 s on 4 vCPUs (Intel Xeon).", "Together these used 97 vCPU-minutes."]}}